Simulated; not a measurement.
{"formula": "La12SnGe4S28", "space_group": "P1", "property": "refractive index and optical absorption", "method": {"name": "r²SCAN by independent particles, moved to HSE06's gap, without excitons, local fields, phonons or spin–orbit coupling", "program": "dft", "known_error": "In our tests on 54 crystals with direct gaps over 1.2 eV, it missed the refractive index measured below the gap by 3% on average, while Abbe numbers were about a quarter too high, and absorption near the edge was often only half the measured."}, "notes": ["r²SCAN misplaces the f levels of La, so the transitions from or to them are unreliable.", "The onsets share the error of HSE06's gap. In our tests on 150 semiconductors to which it gave 1 to 4 eV, HSE06 missed the measured gap by 0.3 eV on average, and was up to about 1 eV too narrow in ionic ones.", "Coordinates of k are in the reciprocal axes of the conventional cell.", "The remaining notes are on the crystal's structure and ground state.", "The gap in r²SCAN is typically 20 to 30% too narrow, by our tests."], "structure": {"cell": {"a": 10.39, "b": 11.766, "c": 11.932, "alpha": 119.5, "beta": 115.82, "gamma": 90.01}, "sites": [["La", "1a", 0, 0, 0], ["La", "1a", 0.008, 0.4937, 0.0226], ["La", "1a", 0.247, 0.6051, 0.7129], ["La", "1a", 0.2639, 0.099, 0.7378], ["La", "1a", 0.3536, 0.3717, 0.2502], ["La", "1a", 0.3641, 0.8495, 0.2355], ["La", "1a", 0.4748, 0.7794, 0.5913], ["La", "1a", 0.4961, 0.3056, 0.6118], ["La", "1a", 0.7628, 0.7997, 0.1346], ["La", "1a", 0.7839, 0.3177, 0.1437], ["La", "1a", 0.8926, 0.2478, 0.4988], ["La", "1a", 0.9014, 0.7273, 0.4876], ["Sn", "1a", 0.1304, 0.0617, 0.3689], ["Ge", "1a", 0.461, 0.4621, 0.0342], ["Ge", "1a", 0.4643, 0.9663, 0.0372], ["Ge", "1a", 0.7893, 0.0478, 0.696], ["Ge", "1a", 0.8018, 0.5544, 0.7063], ["S", "1a", 0.0129, 0.0092, 0.7671], ["S", "1a", 0.0264, 0.5206, 0.792], ["S", "1a", 0.0362, 0.2956, 0.1024], ["S", "1a", 0.0428, 0.8266, 0.1298], ["S", "1a", 0.2125, 0.2973, 0.6109], ["S", "1a", 0.2205, 0.8123, 0.6296], ["S", "1a", 0.2363, 0.3467, 0.9524], ["S", "1a", 0.2391, 0.8533, 0.9581], ["S", "1a", 0.2887, 0.1362, 0.2869], ["S", "1a", 0.2976, 0.6352, 0.2755], ["S", "1a", 0.3698, 0.0207, 0.5212], ["S", "1a", 0.3922, 0.5184, 0.5429], ["S", "1a", 0.4553, 0.6423, 0.0223], ["S", "1a", 0.4702, 0.1573, 0.049], ["S", "1a", 0.5416, 0.3155, 0.8894], ["S", "1a", 0.545, 0.8206, 0.8936], ["S", "1a", 0.605, 0.5009, 0.2585], ["S", "1a", 0.6089, 0.0032, 0.2625], ["S", "1a", 0.6498, 0.3673, 0.4816], ["S", "1a", 0.6494, 0.8598, 0.4727], ["S", "1a", 0.7054, 0.0434, 0.8375], ["S", "1a", 0.7301, 0.5544, 0.8574], ["S", "1a", 0.7947, 0.2366, 0.7024], ["S", "1a", 0.7958, 0.7363, 0.7005], ["S", "1a", 0.8672, 0.5966, 0.1986], ["S", "1a", 0.8877, 0.0976, 0.2103], ["S", "1a", 0.9558, 0.476, 0.4604], ["S", "1a", 0.9787, 0.9885, 0.4561]], "relaxed_in": "r²SCAN", "starting_structure": "a guess, made by putting other elements into another crystal's structure, and relaxing or resizing it with learned potentials"}, "values": {"refractive_index_at_long_wavelengths": 2.52, "electronic_permittivity": 6.35, "refractive_index_at_589_nm": 2.69, "refractive_index_at_589_nm_by_polarisation": {"at 8° from a": 2.68, "nearly perpendicular to the ab plane": 2.69, "at 3° from b": 2.7}, "birefringence_at_long_wavelengths": 0.012, "birefringence_at_589_nm": 0.014, "abbe_number": null, "onset_of_direct_absorption_at_1_per_μm_eV": 2.53, "onset_above_band_gap_eV": 0.17, "onset_of_direct_absorption_at_10_per_μm_eV": 3.64, "direct_absorption_at_589_nm_per_μm": 0, "efficiency_of_an_ideal_solar_cell_0.5_μm_thick_by_direct_absorption_percent": 10.3}, "ground_state": {"method": "r²SCAN", "program": "dft", "energy_above_hull_meV_per_atom": 0, "magnetic_order": "none"}, "notes_on_the_results": {"notes": ["Every transition is moved up by 0.56 eV, which makes the least direct gap 2.36 eV, as in HSE06. That is also its band gap. The calculated cell is nearly 2 copies of a smaller one, whose bands it folds together, so the least direct gap here may be an indirect gap of that smaller cell.", "The transition across r²SCAN's least direct gap, at the zone-boundary point k = (0, 0, 0.5) in this cell's folded zone, is forbidden or nearly so: its Kane energy 2|p|²/m is under 0.01 eV. The first transition at that point whose mean Kane energy is 1 eV or more lies 1.62 eV higher.", "The polarisations' onsets lie close together: their spread, from where one reaches 1 per μm to where all do, is 0.06 eV.", "Up to 9 eV, the mean ε₂, smoothed by 0.1 eV, has a peak of 10 at 6.9 eV.", "The mean index rises by 0.1860 from 656 to 486 nm, for an Abbe number of 9.1, which doesn't count, since the crystal absorbs at or near those wavelengths.", "Sunlight (AM1.5G) offers 8.1 mA/cm² above the band gap of 2.36 eV, of which a film 500 nm thick on a mirror, with no reflection at its front, absorbs 5.5. With only the radiative loss of a perfect absorber with that gap, a film's efficiency would be 10.3%."]}, "run_times": {"this_property": ["HSE06 single point with band energies (45 atoms, 8 k-points, bands at 5 k-points): 2.0 min on 32 vCPUs (AMD EPYC).", "r²SCAN single point with independent-particle optics (45 atoms, 3×3×3 k-mesh, 529 bands, k·p interpolation between the k-points): 4.1 min on 16 vCPUs (AMD EPYC).", "r²SCAN single point with independent-particle optics (45 atoms, 3×3×3 k-mesh, 1 k-point for the optics, 221 empty bands): 2.6 min on 16 vCPUs (AMD EPYC).", "Together these used 2.9 vCPU-hours."]}}